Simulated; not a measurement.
{"formula": "Sc2Cu2Bi", "space_group": "P4/mbm", "property": "optical response and colour of a metal", "method": {"name": "r²SCAN", "program": "dft", "known_error": "In our tests on 21 metals, its reflectance near 633 nm missed the measured one by 4 percentage points in the median, but by 19 to 28 in copper, TiN and AuAl₂, and in an earlier test by 38 in VN."}, "notes": ["The spectrum is that of independent particles, without local fields or spin–orbit coupling. The free electrons' damping isn't calculated, but taken as 0.1 eV. The transitions between bands are smeared by 0.1 eV, and their lifetimes, which would smooth peaks and dips, are left out.", "A reflectance is a flat surface's at normal incidence, and the colour is that of its mirror reflection in daylight. They and ε are means over polarisations. The film is free-standing and has that mean ε, and the sunlight is AM1.5G. The sphere is far smaller than the wavelength, and a value for a range is a mean over photon energy. The dip is the lowest clear local minimum from 390 to 750 nm, and its place is only rough.", "r²SCAN puts the filled d bands of Cu too high, so any transitions from them begin too low, in a true metal by some tenths of an eV.", "The lowest plasmon is taken as the first energy at which ε₁ rises through zero with an ε₂ under 2, or under 5 if that zero is sharp. The strongest peak of energy loss can lie far higher. Over 8 eV ε₁ often grazes zero, so the plasmon can be many eV wide, and another zero could have counted. Its energy hasn't been tested against measurement."], "structure": {"cell": {"a": 6.978, "c": 3.886}, "sites": [["Sc", "4g", 0.1648, 0.6648, 0], ["Cu", "4h", 0.3791, 0.8791, 0.5], ["Bi", "2b", 0, 0, 0.5]], "relaxed_in": "r²SCAN", "starting_structure": "a calculated one from the Alexandria database"}, "values": {"unscreened_plasma_energy_of_free_electrons_eV": 3.1, "least_unscreened_plasma_energy_over_polarisations_eV": 2.46, "polarisation_of_plasmon_and_onset": "along c", "lowest_plasmon_eV": 14.3, "interband_onset_eV": null, "reflectance_percent": {"450 nm": 56, "550 nm": 52, "633 nm": 50, "650 nm": 51}, "permittivity_at_633_nm": {"ε1": 7.1, "ε2": 22}, "dip_in_reflectance": {"wavelength_nm": 610, "reflectance_percent": 50}, "interband_ε2": {"0.5 eV": 23, "0.75 eV": 33, "1 eV": 44, "1.25 eV": 35, "1.5 eV": 23, "2 eV": 23, "3 eV": 15, "5 eV": 7.3}, "colour_CIELAB": {"L*": 77, "a*": 0, "b*": -4, "C*": 4}, "sunlight_absorbed_by_an_opaque_piece_percent": 43, "daylight_through_a_10_nm_film_percent": 19, "width_of_hyperbolic_range_eV": 0.0, "absorption_of_a_small_sphere_in_water_um2_per_um3": {"400 to 700 nm": 13, "700 to 1350 nm": 4.9}, "mean_interband_ε2_from_800_to_2500_nm": 33}, "ground_state": {"method": "r²SCAN", "program": "dft", "energy_above_hull_meV_per_atom": 104, "magnetic_order": "none"}, "notes_on_the_results": {"notes": ["The free electrons' plasma energy is 3.10 eV (2.5 across c and 4.1 along c). The plasmon is given for light polarised along c, where the crystal conducts best. That polarisation's ε₁ first rises through zero at 0.67 eV, but with an ε₂ of 42 that is too damped to count as a plasmon. The lowest zero that is sharp, or has little loss, is the plasmon at 14.30 eV.", "Up to 8 eV, the mean ε₂ of the transitions between bands has local peaks of 44 at 1.0 eV, 24 at 2.2 eV and 8.6 at 5.3 eV. For light polarised along c, the ε₂ of the transitions between bands is already over 1 at 0.3 eV, the lowest energy that is looked at, so no onset is given. A clear window, in which it stays under 1 just above the plasmon, is looked for only where the plasmon lies under 5 eV.", "At 633 nm, by axis, ε is 11 + 29i across c and −0.76 + 7.7i along c. Depending on the polarisation, it reflects 56% across c and 40% along c, a contrast of 16 points.", "The absorption of a small sphere of it in water has no strong, clear peak between 0.5 and 5 eV, but rises to 59 μm² per μm³ by 5 eV. The sphere's plasmon needs ε₁ near −3.5 and a small ε₂.", "From 4.53 eV to 5.82 eV, ε₁ is negative for one polarisation and positive for another, and that is the widest of several such stretches. But to count as hyperbolic it has to be larger in size than ε₂ in both, and no such range is 0.05 eV wide. Within that stretch it comes nearest at 4.63 eV, where ε is −2.3 + 8.0i across c and 1.3 + 4.5i along c."]}, "run_times": {"this_property": ["r²SCAN single point with independent-particle optics (10 atoms, 350 k-points, 175-point k-mesh for the optics, 154 bands, k·p interpolation between the k-points): 57 s on 4 vCPUs (AMD EPYC)."]}}